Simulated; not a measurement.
{"formula": "Li2SiO3", "space_group": "Cmc2_1", "property": "relaxed structure and ground state", "method": {"name": "optB86b-vdW", "program": "VASP 6.6.1", "in_general": "The crystal is relaxed with density functional theory in VASP, a plane-wave PAW code, using optB86b-vdW, a nonlocal van der Waals functional, with spin. DFT starts from a learned potential's guess (PET-MAD or PET-OMat) where that lies near the starting structure, and from the starting structure too where the guess goes far. A few collinear magnetic orders are tried wherever a moment survives, and the relaxation keeps the starting symmetry unless such an order lowers it. All this is at 0 K, for perfectly ordered crystals, without zero-point energy, spin–orbit coupling or a Hubbard U. VASP gives the energies, forces and stresses, and our own optimiser moves the atoms and the cell, with the stress corrected for the finite cutoff."}, "values": {"volume_Å3_per_atom": 9.9, "density_g_per_cm3": 2.52, "formation_energy_eV_per_atom": -2.663, "band_gap_eV": 5.28, "least_direct_gap_eV": 5.59, "magnetic_order": "none"}, "structure": {"cell": {"a": 9.399, "b": 5.389, "c": 4.689}, "sites": [["Li", "8b", 0.1736, 0.1569, 0], ["Si", "4a", 0, 0.3277, 0.4966], ["O", "4a", 0, 0.3824, 0.8531], ["O", "8b", 0.1458, 0.1898, 0.4131]], "relaxed_in": "optB86b-vdW", "starting_structure": "a measured one from the Crystallography Open Database", "before_relaxation": {"space_group": "Cmc2_1", "cell": {"a": 9.394, "b": 5.404, "c": 4.649}, "sites": [["Li", "8b", 0.1737, 0.1551, 0], ["Si", "4a", 0, 0.3297, 0.4936], ["O", "4a", 0, 0.3857, 0.8485], ["O", "8b", 0.1446, 0.1923, 0.4132]]}}, "measured": ["Measured at 298 K: a = 9.394 Å, b = 5.404 Å and c = 4.649 Å (Arima et al., Journal of the Ceramic Society of Japan, 2023; COD 1572506). The relaxed volume is 0.6% larger. In the measured cell, the relaxed fractional coordinates put every atom within 0.03 Å of its measured place."], "notes_on_the_results": {"notes": ["Relaxed Li₂SiO₃: space group Cmc2_1, 12 atoms in the primitive cell, 9.90 Å³ per atom, 2.52 g/cm³", "Neighbours: Li has 4 O (2 at 1.93, 1 at 1.96 and 1 at 2.15 Å) [LiO₄ tetrahedron, uneven bonds, angles 99 to 119°; 1 more O at 2.77 Å]. Si has 4 O (2 at 1.61 and 2 at 1.70 Å) [SiO₄ tetrahedron, angles 103 to 117°]. O1 has 2 Si at 1.70 Å (123° apart) and 2 Li at 2.15 Å. O2 has 1 Si at 1.61 Å and 3 Li (2 at 1.93 and 1 at 1.96 Å). The shortest Li–Li distance is 2.89 Å, Li–Si 2.99 Å and Si–Si 2.99 Å.", "Formation energy: −2.663 eV per atom, from bcc Li (space group Im-3m), Si (space group Fd-3m) and O₂ molecules.", "Magnetism: no moments survive from a start with parallel spins.", "Band gap (optB86b-vdW): 5.28 eV, indirect, from the zone-boundary point k = (0, 0, 0.5) to Γ. The least direct gap is 5.59 eV, at Γ. Here k is in the reciprocal axes of the conventional cell."]}, "run_times": {"this_calculation": ["VASP, optB86b-vdW single point, 2 runs (12 atoms): 27 s (48 k-points, spin-polarised, light settings) and 40 s (200 k-points) on 16 vCPUs.", "The learned potential PET-OMat, finite-difference Hessian to precondition DFT's relaxation (12 atoms): 10 s on 4 vCPUs (Intel Xeon).", "VASP, optB86b-vdW relaxation (12 atoms, 48 k-points, 3 steps): 47 s on 16 vCPUs (AMD EPYC).", "VASP, optB86b-vdW single point with band energies (12 atoms, 96 k-points, bands at 137 k-points): 57 s on 16 vCPUs (AMD EPYC).", "Together these used 46 vCPU-minutes."]}}